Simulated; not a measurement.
{"material": "amorphous SiO₂/largely crystalline HfO₂ with an oxide layer of 75% Th and 25% Mo", "family": "dipole layers between amorphous silica and largely crystalline hafnia", "design": {"dopant": "Mo", "codopant": "Th", "share": 75}, "added_cations_1e14_per_cm2": {"Mo": 1.81, "Th": 5.44}, "method": "Learned potentials made this structure. NEP89 quenched the two films, and PET-MAD relaxed them, and then, with every mass set to 25 u, melted the middle of the stack at 5000 K, held it at 3200 K for 4.5 ps, cooled it to 1400 K in 9 ps and then to 100 K, and relaxed it. r²SCAN at 500 eV (PAW, Γ point, dipole correction) then relaxed it for up to 12 steps, towards 0.12 eV/Å. Atoms tagged 0 stayed where the potentials put them, and those tagged 2 moved as one body. The undoped stacks' and crystalline oxides' values were calculated beforehand in the DFT code, with the same PAW files. A threshold shift is the vacuum step of a blank, which is the same stack with a layer of HfO₂, less this stack's.", "check_against_measurements": "This method missed its check: for six elements, differences between mean shifts were 0.32 V off, where 0.25 was allowed and predicting no change gives 0.44. That supports a large change's direction, and not its size. The other quantities are unchecked. No measured shift was compared for Mo. No measured shift was compared for Th.", "limits": "There is no silicon channel, gate metal or fixed charge, and the layer was put at the interface by hand. The potentials have no explicit long-range electrostatics. PET-MAD's energies favour large dipoles more than r²SCAN's do, so it probably exaggerates differences between layers. The slab's free faces can set its gap. The melt's height is fixed by an assumed volume for each oxide, which the added thickness mostly repeats.", "note": "This is one small glass. Its step scatters from glass to glass by 0.6 to 1.2 V, depending on the layer, so only the mean of many is a prediction. A state's shares are as the DFT code divides it among the atoms, and another division would give other shares.", "zero_of_the_shifts": "The blank only adds HfO₂ to HfO₂, which should shift nothing, yet its vacuum step lies 0.26 ± 0.05 V from that of the stack with no layer, for an unknown cause. So the zero of these shifts is unsure by about that much, and those from the blank were mostly more negative than the measured ones.", "threshold_shift_of_all_cells_V": {"mean": -0.302, "standard_error": 0.068, "cells": 125, "mean_from_the_stack_with_no_layer": -0.033}, "r2SCAN": {"vacuum_step_hafnia_less_silica_eV": -1.758, "slab_gap_eV": 2.553, "highest_filled_state_shares": {"Si": 0.02, "O": 0.93, "Hf": 0.01, "Th": 0.05, "Mo": 0.0}, "lowest_empty_state_shares": {"Si": 0.01, "O": 0.36, "Hf": 0.02, "Th": 0.03, "Mo": 0.58}, "threshold_shift_V": 0.152, "largest_force_left_eV_per_angstrom": 0.094, "dopants": {"Mo": {"effective_coordination_number": 4.27, "oxygen_bond_angstrom": 1.809, "share_of_its_oxygens_on_Si": 0.22, "share_of_its_oxygens_on_Hf": 0.33}, "Th": {"effective_coordination_number": 5.48, "oxygen_bond_angstrom": 2.328, "share_of_its_oxygens_on_Si": 0.57, "share_of_its_oxygens_on_Hf": 0.33}}, "Si_O_Si_bridges": 39, "oxygens_on_one_Si": 18, "O_O_bonds": 0}, "structure_from_the_learned_potentials": {"cell_angstrom": [10.5, 10.5, 30.0], "elements": "Si Si O O Si O O Si O Si Si Si O O O O Si Si O O O O Si O O O O O Si O Si O O O O O Si O Si O Si O O O O O O O O O Si O Si Si Si Si O Si O O O O O Si Si O O O O O O Si O Hf O Hf O O O O O O O O O Hf O Hf Hf O O O O O O Hf Hf O Hf Hf O O O O O O Hf Hf O Hf Hf Hf O O Hf O Hf O O Hf O Hf O O Hf Hf O Hf O O O O O O Hf O O O O Hf O Hf O O Th O Mo O Mo O Th O O Th O O O O O O O O O Th O Th O O O Th", "tags": "01100001000110100010110101011010010101101011100000010111000111101101010122212111112121121221121211112112222111212221222222221211222111221122111111111111111111111111111111", "positions_angstrom": [[4.136, 7.156, 6.233], [2.064, 2.207, 15.352], [9.678, 5.134, 10.458], [8.192, 3.64, 8.551], [0.783, 10.255, 5.885], [3.46, 0.611, 8.917], [5.888, 6.121, 8.451], [5.036, 7.164, 11.876], [10.328, 5.417, 7.83], [1.398, 2.364, 6.378], [1.23, 7.497, 5.804], [6.853, 7.128, 15.534], [1.075, 0.889, 10.013], [1.045, 3.868, 5.954], [4.705, 4.707, 10.868], [9.166, 0.664, 8.75], [3.33, 0.616, 7.309], [4.938, 7.411, 8.848], [10.387, 9.599, 11.467], [4.761, 0.127, 6.77], [6.645, 0.989, 12.232], [10.333, 2.046, 19.336], [5.347, 4.935, 7.429], [4.336, 2.052, 13.232], [4.253, 4.158, 8.338], [7.277, 1.271, 14.923], [7.31, 9.97, 6.986], [1.315, 6.289, 9.756], [9.621, 8.247, 10.993], [4.71, 5.647, 6.114], [8.812, 3.879, 10.008], [0.608, 2.029, 7.759], [0.932, 1.259, 5.249], [2.923, 0.823, 15.611], [3.703, 7.352, 7.792], [5.219, 2.335, 10.515], [5.804, 9.42, 7.054], [2.792, 2.866, 10.14], [7.381, 4.448, 16.913], [8.168, 1.87, 6.604], [10.407, 1.582, 9.166], [9.794, 10.191, 6.481], [1.623, 2.334, 13.767], [7.456, 4.025, 10.843], [3.9, 6.485, 12.833], [0.265, 6.257, 5.36], [1.03, 7.616, 7.433], [5.348, 8.243, 5.986], [2.071, 10.156, 6.903], [5.714, 8.797, 8.558], [7.937, 3.423, 6.978], [9.815, 2.636, 10.244], [8.584, 0.428, 7.228], [2.662, 1.205, 10.177], [4.253, 3.507, 9.847], [0.523, 5.798, 11.103], [6.418, 3.913, 6.801], [10.377, 4.962, 6.267], [2.784, 7.264, 5.376], [4.499, 7.407, 10.379], [2.984, 0.502, 11.553], [10.426, 7.095, 11.862], [6.065, 3.44, 16.999], [0.256, 6.779, 8.598], [5.548, 2.122, 12.146], [8.118, 8.509, 11.463], [2.973, 2.084, 6.68], [9.728, 7.781, 9.389], [0.846, 8.879, 5.034], [5.997, 3.662, 12.797], [8.918, 4.305, 6.023], [6.236, 4.708, 11.587], [3.516, 0.273, 24.902], [10.136, 7.27, 23.439], [6.002, 2.021, 23.139], [8.535, 5.55, 20.858], [5.999, 5.52, 23.146], [1.714, 5.911, 20.058], [3.261, 3.348, 15.456], [5.016, 0.413, 17.299], [2.713, 8.896, 13.463], [1.094, 7.177, 17.503], [0.75, 9.019, 23.146], [6.623, 9.156, 19.479], [0.748, 5.522, 23.152], [0.349, 7.321, 19.48], [6.689, 7.794, 16.985], [2.223, 2.022, 24.531], [0.549, 0.06, 19.563], [8.764, 3.77, 24.907], [8.725, 2.026, 22.943], [0.794, 2.234, 16.287], [9.919, 0.298, 21.308], [3.478, 2.028, 22.947], [5.401, 8.553, 12.62], [10.135, 3.771, 23.436], [3.672, 1.958, 20.849], [7.305, 7.098, 20.654], [0.653, 3.959, 19.49], [8.698, 2.076, 20.772], [6.0, 9.02, 23.143], [4.684, 5.226, 19.346], [7.403, 3.881, 20.989], [3.476, 9.019, 22.95], [3.514, 3.77, 24.905], [8.722, 5.52, 22.95], [2.222, 5.52, 24.535], [3.396, 9.156, 20.785], [2.332, 3.482, 20.461], [8.226, 9.032, 20.805], [2.221, 9.019, 24.534], [6.542, 0.536, 18.763], [8.764, 0.273, 24.897], [8.763, 7.271, 24.909], [7.471, 9.019, 24.531], [8.029, 0.265, 17.543], [10.139, 0.271, 23.43], [6.323, 3.769, 24.957], [3.473, 5.52, 22.949], [7.472, 2.022, 24.527], [3.513, 7.27, 24.904], [4.888, 0.271, 23.432], [6.325, 0.273, 24.957], [1.073, 3.769, 24.963], [3.427, 5.348, 20.857], [7.47, 5.519, 24.534], [4.742, 3.734, 21.342], [3.178, 9.947, 17.196], [1.076, 0.272, 24.957], [1.073, 7.273, 24.966], [6.322, 7.271, 24.959], [7.472, 0.457, 20.78], [4.629, 0.187, 21.353], [9.787, 5.523, 19.247], [4.885, 3.77, 23.432], [8.725, 9.017, 22.949], [4.974, 2.007, 19.343], [9.824, 7.231, 21.304], [0.751, 2.022, 23.143], [4.885, 7.268, 23.433], [5.315, 7.057, 14.901], [6.072, 3.7, 19.458], [4.276, 7.285, 21.137], [9.998, 3.833, 21.261], [9.194, 1.45, 16.144], [5.154, 9.921, 14.644], [4.239, 8.478, 14.285], [3.309, 8.457, 15.936], [2.143, 5.897, 16.777], [8.698, 3.582, 16.661], [5.688, 7.242, 18.792], [2.026, 5.712, 15.007], [1.498, 8.736, 20.33], [7.706, 9.803, 13.23], [1.562, 4.452, 17.676], [9.593, 8.994, 19.315], [7.194, 5.176, 18.419], [3.897, 8.907, 18.851], [2.349, 0.58, 20.274], [7.296, 5.576, 15.742], [7.752, 8.044, 14.586], [1.323, 10.257, 17.763], [1.395, 4.849, 12.043], [3.056, 4.364, 13.317], [7.567, 2.322, 19.083], [5.247, 1.822, 15.473], [9.812, 0.185, 14.118], [3.778, 6.202, 17.202], [6.405, 6.256, 11.906], [1.205, 0.114, 12.858]]}, "structure_after_r2SCAN": {"cell_angstrom": [10.5, 10.5, 30.0], "elements": "Si Si O O Si O O Si O Si Si Si O O O O Si Si O O O O Si O O O O O Si O Si O O O O O Si O Si O Si O O O O O O O O O Si O Si Si Si Si O Si O O O O O Si Si O O O O O O Si O Hf O Hf O O O O O O O O O Hf O Hf Hf O O O O O O Hf Hf O Hf Hf O O O O O O Hf Hf O Hf Hf Hf O O Hf O Hf O O Hf O Hf O O Hf Hf O Hf O O O O O O Hf O O O O Hf O Hf O O Th O Mo O Mo O Th O O Th O O O O O O O O O Th O Th O O O Th", "tags": "01100001000110100010110101011010010101101011100000010111000111101101010122212111112121121221121211112112222111212221222222221211222111221122111111111111111111111111111111", "positions_angstrom": [[4.136, 7.156, 6.233], [1.954, 2.086, 15.404], [9.61, 5.157, 10.484], [8.192, 3.64, 8.551], [0.783, 10.255, 5.885], [3.46, 0.611, 8.917], [5.888, 6.121, 8.451], [4.927, 7.107, 11.892], [10.328, 5.417, 7.83], [1.398, 2.364, 6.378], [1.23, 7.497, 5.804], [6.611, 6.951, 15.544], [1.047, 0.856, 9.996], [1.045, 3.868, 5.954], [4.64, 4.666, 10.896], [9.166, 0.664, 8.75], [3.33, 0.616, 7.309], [4.938, 7.411, 8.848], [10.214, 9.635, 11.402], [4.761, 0.127, 6.77], [6.494, 0.869, 12.239], [10.226, 1.84, 19.454], [5.347, 4.935, 7.429], [4.244, 2.053, 13.248], [4.253, 4.158, 8.338], [7.143, 1.077, 14.942], [7.31, 9.97, 6.986], [1.284, 6.276, 9.777], [9.52, 8.236, 10.961], [4.71, 5.647, 6.114], [8.779, 3.888, 10.016], [0.608, 2.029, 7.759], [0.932, 1.259, 5.249], [2.812, 0.704, 15.699], [3.703, 7.352, 7.792], [5.152, 2.303, 10.522], [5.804, 9.42, 7.054], [2.739, 2.844, 10.111], [7.21, 4.268, 16.949], [8.168, 1.87, 6.604], [10.398, 1.59, 9.164], [9.794, 10.191, 6.481], [1.516, 2.218, 13.818], [7.398, 4.026, 10.816], [3.729, 6.484, 12.812], [0.265, 6.257, 5.36], [1.03, 7.616, 7.433], [5.348, 8.243, 5.986], [2.071, 10.156, 6.903], [5.714, 8.797, 8.558], [7.937, 3.423, 6.978], [9.808, 2.656, 10.235], [8.584, 0.428, 7.228], [2.629, 1.177, 10.176], [4.206, 3.488, 9.844], [0.464, 5.811, 11.117], [6.418, 3.913, 6.801], [10.377, 4.962, 6.267], [2.784, 7.264, 5.376], [4.473, 7.377, 10.371], [2.91, 0.495, 11.574], [10.391, 7.136, 11.847], [5.915, 3.236, 17.095], [0.256, 6.779, 8.598], [5.459, 2.059, 12.156], [8.008, 8.395, 11.452], [2.973, 2.084, 6.68], [9.695, 7.764, 9.365], [0.846, 8.879, 5.034], [5.993, 3.564, 12.788], [8.918, 4.305, 6.023], [6.176, 4.648, 11.609], [3.37, 0.045, 25.005], [9.99, 7.043, 23.542], [5.856, 1.794, 23.242], [8.419, 5.337, 20.96], [5.853, 5.293, 23.249], [1.578, 5.686, 20.198], [3.15, 3.228, 15.5], [4.938, 0.232, 17.333], [2.52, 8.822, 13.504], [0.994, 7.001, 17.617], [0.604, 8.792, 23.249], [6.58, 8.943, 19.506], [0.602, 5.294, 23.255], [0.234, 7.095, 19.573], [6.427, 7.603, 17.003], [2.077, 1.794, 24.634], [0.443, -0.155, 19.654], [8.618, 3.542, 25.01], [8.579, 1.799, 23.046], [0.675, 2.119, 16.33], [9.783, 0.06, 21.405], [3.332, 1.8, 23.05], [5.274, 8.494, 12.65], [9.989, 3.543, 23.538], [3.57, 1.732, 20.942], [7.19, 6.883, 20.743], [0.545, 3.749, 19.588], [8.573, 1.868, 20.846], [5.854, 8.792, 23.246], [4.565, 5.02, 19.445], [7.279, 3.678, 21.055], [3.33, 8.791, 23.053], [3.368, 3.543, 25.008], [8.576, 5.292, 23.053], [2.076, 5.292, 24.638], [3.269, 8.946, 20.877], [2.234, 3.259, 20.53], [8.129, 8.83, 20.881], [2.075, 8.792, 24.637], [6.47, 0.318, 18.787], [8.618, 0.046, 25.0], [8.617, 7.043, 25.012], [7.325, 8.792, 24.634], [7.965, 0.097, 17.589], [9.993, 0.044, 23.533], [6.177, 3.542, 25.059], [3.327, 5.292, 23.052], [7.326, 1.794, 24.63], [3.367, 7.042, 25.006], [4.742, 0.044, 23.535], [6.179, 0.045, 25.059], [0.927, 3.542, 25.065], [3.31, 5.12, 20.951], [7.324, 5.292, 24.636], [4.623, 3.507, 21.446], [3.107, 9.774, 17.262], [0.93, 0.044, 25.06], [0.927, 7.045, 25.069], [6.176, 7.044, 25.062], [7.358, 0.249, 20.845], [4.516, -0.038, 21.463], [9.665, 5.302, 19.344], [4.739, 3.543, 23.534], [8.579, 8.789, 23.051], [4.859, 1.778, 19.433], [9.706, 7.014, 21.409], [0.605, 1.795, 23.246], [4.739, 7.041, 23.536], [5.085, 6.876, 14.888], [5.947, 3.479, 19.504], [4.148, 7.066, 21.238], [9.878, 3.624, 21.369], [9.083, 1.29, 16.115], [4.99, 9.784, 14.675], [4.055, 8.346, 14.289], [3.174, 8.322, 15.973], [2.027, 5.719, 16.878], [8.524, 3.411, 16.649], [5.584, 7.034, 18.883], [1.872, 5.568, 15.105], [1.383, 8.511, 20.411], [7.524, 9.649, 13.247], [1.464, 4.272, 17.788], [9.496, 8.773, 19.398], [7.058, 4.987, 18.462], [3.808, 8.737, 18.946], [2.208, 0.356, 20.456], [7.035, 5.386, 15.775], [7.526, 7.858, 14.598], [1.273, 10.118, 17.881], [1.293, 4.833, 12.073], [2.914, 4.296, 13.372], [7.46, 2.12, 19.161], [5.113, 1.648, 15.5], [9.672, 0.056, 14.134], [3.659, 6.044, 17.3], [6.281, 6.185, 12.004], [1.082, 0.03, 12.836]]}, "run_times": ["melt and quench of 2 cells with the learned potential PET-MAD, 64 runs (170 atoms): 2,316 to 6,025 s each on 4 vCPUs (AMD EPYC, Intel Xeon).", "r²SCAN relaxation, 127 runs (170 atoms): 137 to 1,621 s each on 16 vCPUs (AMD EPYC, Intel Xeon).", "HSE06 single point, 4 runs (170 atoms): 528 to 2,302 s each on 16 vCPUs (AMD EPYC, Intel Xeon)."]}